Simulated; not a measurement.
{"formula": "PdAg4Au2", "space_group": "Cmmm", "property": "Bader charges", "method": {"name": "r²SCAN, with Bader's analysis of the density", "program": "our DFT code", "known_error": "In our tests on over 100 crystals, our DFT code's and VASP's mean charges of an element differed by 0.01 e in the median, and by about 0.3 e at most, in perchlorates, where our DFT code's match a calculation with all the electrons."}, "notes": ["Sites are numbered by element in the order of the structure's list, and are given only where an element's atoms differ by 0.05 e or more.", "A Bader charge is not an oxidation state: in a salt it's usually smaller, and in an alloy it also counts how the atoms share the space.", "Our own script averages the atoms' charges, and gives any maximum of the density on a bond between two like atoms of a non-metal or metalloid to those atoms.", "Electrons between the atoms, as in an electride, count as an atom's unless the density has a maximum there.", "The values leave out spin–orbit coupling."], "structure": {"cell": {"a": 2.859, "b": 22.087, "c": 4.005}, "sites": [["Pd", "2a", 0, 0, 0], ["Ag", "4i", 0, 0.1311, 0], ["Ag", "4j", 0, 0.4359, 0.5], ["Au", "4j", 0, 0.3038, 0.5]], "relaxed_in": "r²SCAN", "starting_structure": "a calculated one from the Alexandria database"}, "values": {"mean_charges_e": {"Pd": -0.2, "Ag": 0.14, "Au": -0.18}, "charges_of_unlike_sites_e": {"Ag1": 0.17, "Ag2": 0.11}, "mean_basin_volumes_Å3": {"Pd": 17.0, "Ag": 16.3, "Au": 22.0}}, "ground_state": {"method": "r²SCAN", "program": "our DFT code", "energy_above_hull_meV_per_atom": 89, "magnetic_order": "none"}, "run_times": {"this_property": ["Our DFT code, r²SCAN single point with Bader charges (7 atoms, 800 k-points): 55 s on 4 vCPUs (Intel Xeon)."]}}